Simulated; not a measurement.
{"fragment": "CH3C(CH2)CH3", "formula": "C4H8", "face": "CoAl(110)", "about": "Part of a network of reactions for the thermal atomic layer deposition of CoAl on itself. The slab was cut from the crystal at rev-vdW-DF2's lattice (a = 2.839 Å), and is 6.2 Å thick, with its lowest 50% of atoms held and Al and Co outermost. It's the face that NiAl and RhAl have lowest in rev-vdW-DF2, and its surface energy is 5% above that of CoAl's own lowest, (210), at the middle of the film's range of chemical potentials. In rev-vdW-DF2's tests of this slab with Cl, CO and an adatom, a finer k-mesh than the energies' moved an energy of adsorption by up to 0.02 eV (0.8%), a wider cell (where the site was the same) by 0.006 eV (0.3%), and more held layers by 0.04 eV (1.9%), where the percentages are of those energies' mean size. The clean slab has no moment in rev-vdW-DF2, but r²SCAN+rVV10 has a magnetic state that is 41 meV an atom lower, which isn't used.", "method": "Plane-wave PAW DFT. rev-vdW-DF2 made the structures and vibrations, from starts that learned potentials proposed, and r²SCAN+rVV10, optB88-vdW and RPBE are single points on those structures. optB88-vdW is close kin to rev-vdW-DF2, so their agreement shows little, and RPBE has no dispersion, so it binds large fragments too weakly. A star marks what is adsorbed. Each fragment is alone in its cell on a clean face, where a film that grows is crowded and rough. Energies are electronic, with no zero-point energy unless they say so. The slab is Al32Co32, with its lowest 32 atoms held, in a cell of 0.91 nm² by 22.5 Å, with a dipole correction. Its k-mesh is 2×2 shifted for structures and 3×3 shifted for energies, which are extrapolated from a Gaussian smearing of 0.2 eV. Each energy had a search for lower electronic states. rev-vdW-DF2's also tested for a magnet, and the other methods have spin only where it found one. Free molecules and solids were relaxed in rev-vdW-DF2 too, in cells and meshes of their own, and each method has one cutoff for them and the slab. Atoms count as bonded within 1.22 times the sum of their covalent radii plus 0.1 Å, and hollows of different stacking aren't told apart. Wavenumbers are with the slab held still, so by the reduced mass the stretch of a bond to one of its atoms is too low, by up to about half where that atom is much the lighter.", "search": "The learned potential PET-MAD relaxed 112 starts, which were made by docking it at random sites. It then tried 64 changes to the lowest. Another learned potential relaxed 144 more starts. DFT relaxed 3 of the proposed structures.", "known_errors": ["Against 9 binding energies of H, O and small molecules on Ru, Rh and Ir, derived from measurements, the mean absolute error was 0.33 eV (29% of the mean size) in rev-vdW-DF2, 0.49 (43%) in r²SCAN+rVV10, 0.33 (29%) in optB88-vdW and 0.29 (25%) in RPBE. In rev-vdW-DF2, all of them were too strong. RPBE's error is mostly that of NH₃ and two alkanes, which it binds too weakly or not at all. In rev-vdW-DF2, 7 differences between them of over 0.2 eV (0.61 on average) were 25% off, and 100% had the right sign. So rev-vdW-DF2 missed our pass mark (0.2 eV and 25%, with differences under 50% off and 85% right in sign). Trends between faces are barely tested. No measured case had a halogen, a precursor or a large ligand, or was on Mo or a compound.", "A random 75 early fragments were searched again, about three times as hard and from another seed. In rev-vdW-DF2 that found a state over 0.1 eV lower (3% of a mean formation energy) in 6 of them, by at most 0.8 eV. The larger ones among them had had about 50 to 65 starts on PET-MAD, where later ones have 112."], "adsorption_energy_eV": {"reaction": "CH3C(CH2)CH3(g) → CH3C(CH2)CH3*", "rev-vdW-DF2": -1.22, "r²SCAN+rVV10": -1.47, "optB88-vdW": -1.1, "RPBE": -0.08, "range": "1.39 eV, 144% of their mean size (0.37 eV without RPBE)", "signs": "agree"}, "formation_energy_eV": {"reaction": "4 CH4(g) → CH3C(CH2)CH3* + 4 H2(g)", "rev-vdW-DF2": 2.07, "r²SCAN+rVV10": 2.23, "optB88-vdW": 2.17, "RPBE": 3.6, "range": "1.53 eV, 61% of their mean size (0.16 eV without RPBE)", "signs": "agree"}, "desorption": {"about": "Whole, by detailed balance with an ideal gas, assuming that every collision sticks with no barrier, on 15 sites a nm². It may react sooner. The adsorbate's atoms vibrate harmonically on a rigid slab, with imaginary modes and those under 50 cm⁻¹ raised to that, which understates the entropy of what is loosely bound.", "°C": [200, 300, 400], "rev-vdW-DF2_zero_point_change_on_adsorbing_eV": -0.01, "free_energy_of_adsorption_at_10_Pa_eV": {"rev-vdW-DF2": [0.11, 0.39, 0.66], "r²SCAN+rVV10": [-0.14, 0.14, 0.41], "optB88-vdW": [0.23, 0.51, 0.78]}, "log10_rate_constant_per_s": {"rev-vdW-DF2": [5.2, 7.4, 8.9], "r²SCAN+rVV10": [2.5, 5.2, 7.1], "optB88-vdW": [6.4, 8.4, 9.8], "range": [3.9, 3.2, 2.7]}, "unbound_at_this_structure_or_too_weakly_bound_for_a_rate_in": ["RPBE"]}, "in_rev-vdW-DF2": {"bonded": "C to 1 Al and 2 Co; H to 1 Co; C to 1 Co", "bonds_to_the_slab_Å": {"C1–Co(s)": [2.07, 2.17], "C1–Al(s)": [2.27], "H3–Co(s)": [1.79], "C4–Co(s)": [2.07]}, "own_bonds_Å": {"C1–H3": 1.16, "C1–C4": 1.47, "C4–C5": 1.52, "C4–C9": 1.52}, "bader_charge_e": -0.58, "bader_charges_e": {"C1": -0.49, "C4": -0.09, "C5": 0.01, "C9": 0.02}, "work_function_eV": {"clean": 5.0, "with_it": 4.25}, "d_band_centre_of_the_bonded_atoms_when_clean_eV": -0.72, "largest_move_of_a_slab_atom_Å": 0.26, "wavenumbers_cm-1": "76 112 153 215 227 270 275 365 418 458 488 760 775 921 957 979 1034 1051 1134 1188 1244 1317 1348 1368 1395 1420 1425 1444 2330 2793 2884 2890 2933 2959 2979 2996", "poses_and_their_eV_above_it_on_the_structures_mesh": [["C to 1 Al and 2 Co; H to 1 Co; C to 1 Co", 0.0], ["C to 1 Co (×2)", 0.25]], "structure_Å": "C1 0.00 0.00 1.54; H2 0.79 -0.65 1.98; H3 -1.02 -0.54 1.68; C4 0.04 1.36 2.09; C5 -1.21 1.90 2.76; H6 -1.24 3.00 2.76; H7 -1.22 1.56 3.81; H8 -2.15 1.54 2.30; C9 1.27 1.72 2.91; H10 1.11 1.43 3.96; H11 1.46 2.80 2.88; H12 2.18 1.20 2.55; Al(s) 1.30 -0.91 -0.10; Co(s) -1.23 -0.76 -0.09; Co(s) 0.32 1.39 0.04"}, "run_times": ["a search for a fragment's poses with the learned potential PET-MAD (76 atoms): 293 s on 16 vCPUs (AMD EPYC).", "relaxations with a learned potential, and not DFT (76 atoms): 23 s on one shared H100.", "rev-vdW-DF2 relaxation of a slab, 4 runs (64 to 76 atoms): 17 to 225 s each on 16 vCPUs (AMD EPYC).", "rev-vdW-DF2 single point on a slab, with a search for lower electronic states, 3 runs (64 to 76 atoms): 11 to 409 s each on 16 vCPUs (AMD EPYC).", "r²SCAN+rVV10 single point on a slab, with a search for lower electronic states, 2 runs (64 to 76 atoms): 62 to 71 s each on 16 vCPUs (AMD EPYC).", "optB88-vdW single point on a slab, with a search for lower electronic states, 2 runs (64 to 76 atoms): 23 to 29 s each on 16 vCPUs (AMD EPYC).", "RPBE single point on a slab, with a search for lower electronic states, 2 runs (64 to 76 atoms): 15 to 18 s each on 16 vCPUs (AMD EPYC).", "rev-vdW-DF2 force constants of an adsorbate by finite differences in the DFT code, 2 runs (76 atoms): 268 to 296 s each on 16 vCPUs (AMD EPYC)."]}